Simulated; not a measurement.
{"series": "Guests making the same hops into vacancies of amorphous Ta₂N, in which only the guest changes", "guest": "W", "host": "amorphous Ta₂N", "what": "One W atom on a site of Ta, hopping into a vacancy of that site's element beside it. A real glass needn't diffuse by vacancies, which can close up, above all when it's warm.", "method": "Plane-wave PAW DFT in our DFT code, in neutral cells at the host's own lattice, with a Gaussian smearing of 0.1 eV and no vibrational terms. r²SCAN relaxed the atoms to about 0.025 eV/Å, and ran climbing-image elastic bands to 0.06, at the one k-point (¼, ¼, ¼) and without the program's default test that a top has only one unstable direction. Its energies are single points with a search for lower electronic states, on a shifted 2×2×2 mesh, with a smooth cutoff centred on 510 eV, and are extrapolated to no smearing. PBEsol and RPBE have the same structures, scaled to the host's volume in that functional, with no relaxation or search of their own, so a very low barrier can come out negative. They start from r²SCAN's state, or for a foreign guest from V to Ni afresh, with a moment on it.", "search": "The learned potential PET-MAD-S 1.6 tried 24 random vacancies, each with up to three of its nearest like atoms. 23 stayed open at both ends of a hop with a barrier, and each took its easiest such hop. r²SCAN ran 12 of them for the host's own atom, and these are among those that it confirmed. So they aren't a fair sample of all its sites, and probably favour that atom over a guest. A guest starts from that atom's band. The potential also relaxed three bowed paths for it, and r²SCAN ran the lowest that went another way, if that was about as low. Other neighbours' hops, and the vacancy's way back round the guest, weren't tried.", "definitions": "The substitution energy is that of exchanging a host atom for the guest, with both elements as reservoirs. It and the binding count from any lower state to which the host relaxed once its atom was put back (host_settled_by_eV). A vacancy's formation energy is against its own element too. The binding is positive where the guest makes the vacancy cheaper to form. The barrier is the path's top over its start. The activation over the host's own atom is the guest's barrier, less that atom's on the same hop and less the binding. An element's reference is its crystal, relaxed in each functional: body-centred cubic W; body-centred cubic Ta. A rate is (kT/h) exp(−barrier/kT), with that prefactor assumed, for a guest that is already at the start. It ignores the hop back, and so is no rate of diffusion. Neighbours lie within 0.45 Å of the sum of the two covalent radii. Charges and volumes are Bader's, and are null where the program warned of unstable basins at or beside the guest, and for Be, whose charges proved erratic. Moments are Hirshfeld's, and in a host that is otherwise no magnet a small one on the cell alone may be an artefact. atoms_near lists those within 3.6 Å of the guest, by their x, y and z from it in Å. band is at the one k-point, and gives each image's distance of the guest from its start in Å, and its energy in eV. Of the other bands, an unfinished one was usually stopped as too high, so its top is no saddle, and one to no well ends under 0.05 eV below its top. band's_warnings are the program's own codes. estimated_change_at_a_relaxed_volume_eV comes from the pressures and the bulk modulus, and isn't included in any value.", "lab_check": "This sort of host hasn't been checked. In metallic glasses, changes between guests in the main method's mean activation over the host's own atom missed those in measured activation energies of diffusion by 105% of their size.", "known_errors": "Sites differ, and one guest's barriers in one host scatter by a median 60% of their mean. A missed path leaves a barrier too high. Twice as many bowed paths from another seed moved 48 barriers by a mean of 0.000 eV (0.0% of their mean size). Going from the one k-point to the mesh moved 1309 barriers of voids and vacancies by a mean of 0.05 eV (5% of their mean size), and a 3×3×3 mesh then moved 16 voids' barriers by a mean of 0.02 eV (1% of their mean size). VASP's r²SCAN, on the same structures, differed from 23 barriers by a mean of 0.005 eV (0.5% of their mean size). The test of a top's order left 13 voids' barriers unchanged, 12 of them in metallic glasses. Three more, in trial cells of nitrides, gave no comparison, as the repeat found a lower start. No larger cell was tried.", "the_host": {"cells": "3 periodic cells with no surface, chosen from four or five for a low energy and no strong Bragg peak, though so small a cell can be partly ordered or demixed. Learned potentials quenched them from the melt (NEP89, under 1 GPa, at about 600 K/ps; PET-MAD-S 1.6 at about 3000 K/ps), with springs to keep hot anions from pairing. The learned PET-MAD-S 1.6 annealed each briefly and kept whichever of 460 or more local disturbances, swaps of unlike atoms among them, lowered it, and r²SCAN relaxed it to about zero stress. Such a glass can still settle further, and a deposited film can be more porous, less pure or crystalline.", "atoms_in_a_cell": {"N": 36, "Ta": 72}, "in_r²SCAN_without_spin": {"density_g_cm3": 14.87, "one_cell's_rough_bulk_modulus_GPa": 240, "states_at_the_Fermi_level_per_eV_and_atom": 0.42, "mean_Bader_charges_e": {"N": -1.76, "Ta": 0.88}}}, "over_the_hops": {"on_Ta_sites": {"substitution_energy_eV": {"count": 4, "mean": {"r²SCAN": 1.14, "PBEsol": 1.03, "RPBE": 1.04}, "r²SCAN's_range": [0.75, 1.7], "r²SCAN's_standard_error": 0.23, "methods'_agreement_beyond_0.05_eV": {"on_each_member's_sign": {"agree": 4, "disagree": 0}, "on_each_pair's_order": {"agree": 5, "disagree": 0, "too_close_to_tell": 1}}}, "binding_to_the_vacancy_eV": {"count": 4, "mean": {"r²SCAN": -0.16, "PBEsol": -0.18, "RPBE": -0.16}, "r²SCAN's_range": [-0.32, 0.01], "r²SCAN's_standard_error": 0.09, "methods'_agreement_beyond_0.05_eV": {"on_each_member's_sign": {"agree": 2, "disagree": 0, "too_close_to_tell": 2}, "on_each_pair's_order": {"agree": 4, "disagree": 0, "too_close_to_tell": 2}}}, "barrier_eV": {"count": 4, "mean": {"r²SCAN": 0.6, "PBEsol": 0.6, "RPBE": 0.56}, "r²SCAN's_range": [0.3, 0.83], "r²SCAN's_standard_error": 0.11, "methods'_agreement_beyond_0.05_eV": {"on_each_member's_sign": {"agree": 4, "disagree": 0}, "on_each_pair's_order": {"agree": 5, "disagree": 0, "too_close_to_tell": 1}}}, "activation_over_the_host's_own_atom_eV": {"count": 4, "mean": {"r²SCAN": 0.09, "PBEsol": 0.09, "RPBE": 0.05}, "r²SCAN's_range": [-0.32, 0.35], "r²SCAN's_standard_error": 0.14, "methods'_agreement_beyond_0.05_eV": {"on_each_member's_sign": {"agree": 4, "disagree": 0}, "on_each_pair's_order": {"agree": 5, "disagree": 0, "too_close_to_tell": 1}}}}}, "hops": [{"hop": 1, "cell": 1, "between_sites_of": "Ta", "barrier_eV": {"r²SCAN": 0.66, "PBEsol": 0.67, "RPBE": 0.58}, "end_over_start_eV": {"r²SCAN": -1.29, "PBEsol": -1.02, "RPBE": -1.24}, "substitution_energy_eV": {"r²SCAN": 0.78, "PBEsol": 0.69, "RPBE": 0.7}, "binding_to_the_vacancy_eV": {"r²SCAN": 0.01, "PBEsol": -0.08, "RPBE": -0.04}, "activation_over_the_host's_own_atom_eV": {"r²SCAN": 0.35, "PBEsol": 0.29, "RPBE": 0.27}, "barrier_of_the_host's_own_atom_eV": {"r²SCAN": 0.29, "PBEsol": 0.47, "RPBE": 0.35}, "vacancy's_formation_energy_with_no_guest_eV": {"r²SCAN": 2.66, "PBEsol": 2.77, "RPBE": 2.37}, "log10_of_the_hop's_rate_per_s": {"100 °C": {"r²SCAN": 4.0, "PBEsol": 3.8, "RPBE": 5.0, "spread": 1.2}, "400 °C": {"r²SCAN": 8.2, "PBEsol": 8.1, "RPBE": 8.8, "spread": 0.7}}, "in_r²SCAN": {"with_no_vacancy": {"distance_from_the_site_Å": 0.1, "neighbours": {"N": {"count": 3, "shortest_Å": 2.02, "mean_Å": 2.08}, "Ta": {"count": 10, "shortest_Å": 2.75, "mean_Å": 3.03}}, "charge_e": 0.51, "volume_Å³": 17.0, "moment_μB": 0.0}, "at_the_start": {"neighbours": {"N": {"count": 3, "shortest_Å": 2.01, "mean_Å": 2.07}, "Ta": {"count": 8, "shortest_Å": 2.68, "mean_Å": 2.94}}, "charge_e": 0.63, "volume_Å³": 18.6, "moment_μB": 0.0, "atoms_near": "N 1.01 1.02 -1.42; N 0.31 -1.06 1.76; N -1.43 0.18 -1.56; Ta 1.63 -2.07 0.49; Ta -2.78 -0.35 -0.10; Ta -1.35 0.46 2.47; Ta -0.88 2.26 -1.50; Ta 0.12 -0.59 -2.80; N 1.59 -1.74 -1.78; Ta -1.41 -2.33 1.39; Ta 2.90 -0.13 -1.32; Ta 1.72 0.11 2.70; N -2.89 1.23 1.29; N 0.34 1.52 3.22"}, "at_the_top": {"neighbours": {"N": {"count": 3, "shortest_Å": 1.94, "mean_Å": 2.24}, "Ta": {"count": 9, "shortest_Å": 2.65, "mean_Å": 3.05}}, "charge_e": 0.53, "volume_Å³": 18.9, "moment_μB": 0.0, "atoms_near": "N 0.63 0.74 -1.68; N -0.09 -1.41 1.58; N -1.89 -0.04 -1.85; Ta 1.24 -2.33 0.24; N -0.18 1.22 2.53; Ta 1.35 -0.22 2.50; Ta -1.27 1.95 -1.75; Ta -1.82 0.05 2.28; Ta -0.30 -0.92 -2.92; Ta 2.58 -0.46 -1.64; N 1.22 -2.07 -2.00; Ta -3.08 -0.68 -0.36; Ta 2.89 1.55 0.54; Ta -1.79 -2.64 1.22; N -3.20 0.93 1.04"}, "moving_most_across_the_top": "the guest", "at_the_end": {"neighbours": {"N": {"count": 2, "shortest_Å": 2.13, "mean_Å": 2.17}, "Ta": {"count": 10, "shortest_Å": 2.55, "mean_Å": 3.02}}, "charge_e": -0.27, "volume_Å³": 19.7, "moment_μB": 0.0}, "jump_Å": 4.06, "neighbours_left_behind": 9, "other_atoms_that_moved_over_1_Å": [], "band": [[0.0, 0.0], [0.6, 0.62], [1.1, 0.33], [1.6, 0.06], [1.9, -0.52], [2.0, -0.39], [2.1, -0.34], [2.5, -0.04], [3.0, -0.74], [3.5, -1.03], [4.1, -1.3]], "moved_with_spin": false, "rise_in_the_cell's_pressure_from_start_to_top_GPa": -0.02, "estimated_change_at_a_relaxed_volume_eV": {"barrier": 0.0}}}, {"hop": 2, "cell": 1, "between_sites_of": "Ta", "barrier_eV": {"r²SCAN": 0.83, "PBEsol": 0.75, "RPBE": 0.79}, "end_over_start_eV": {"PBEsol": -0.6, "RPBE": -0.58}, "substitution_energy_eV": {"r²SCAN": 1.33, "PBEsol": 1.24, "RPBE": 1.21}, "binding_to_the_vacancy_eV": {"r²SCAN": -0.01, "PBEsol": -0.02, "RPBE": -0.03}, "activation_over_the_host's_own_atom_eV": {"r²SCAN": -0.32, "PBEsol": -0.32, "RPBE": -0.33}, "barrier_of_the_host's_own_atom_eV": {"r²SCAN": 1.17, "PBEsol": 1.09, "RPBE": 1.15}, "vacancy's_formation_energy_with_no_guest_eV": {"PBEsol": 1.79, "RPBE": 1.34}, "log10_of_the_hop's_rate_per_s": {"100 °C": {"r²SCAN": 1.6, "PBEsol": 2.7, "RPBE": 2.2, "spread": 1.1}, "400 °C": {"r²SCAN": 6.9, "PBEsol": 7.5, "RPBE": 7.2, "spread": 0.6}}, "in_r²SCAN": {"with_no_vacancy": {"distance_from_the_site_Å": 0.3, "neighbours": {"N": {"count": 4, "shortest_Å": 2.0, "mean_Å": 2.15}, "Ta": {"count": 11, "shortest_Å": 2.64, "mean_Å": 3.09}}, "charge_e": 0.9, "volume_Å³": 14.7, "moment_μB": 0.0}, "at_the_start": {"neighbours": {"N": {"count": 4, "shortest_Å": 1.95, "mean_Å": 2.13}, "Ta": {"count": 10, "shortest_Å": 2.72, "mean_Å": 3.11}}, "charge_e": 1.05, "volume_Å³": 15.7, "moment_μB": 0.0}, "at_the_top": {"neighbours": {"N": {"count": 4, "shortest_Å": 1.98, "mean_Å": 2.23}, "Ta": {"count": 8, "shortest_Å": 2.56, "mean_Å": 3.01}}, "charge_e": 0.89, "volume_Å³": 15.7, "moment_μB": 0.0, "atoms_near": "N 1.88 0.30 0.57; N -1.65 -1.24 -0.06; N -1.36 1.49 0.74; Ta -0.55 2.11 -1.35; N -0.27 -1.40 -2.33; Ta -1.26 -1.38 2.00; Ta -2.18 -0.11 -1.80; Ta -0.17 -2.78 -0.58; Ta 2.42 -1.60 0.23; Ta 2.13 2.14 -0.24; N -0.60 0.14 3.16; Ta -0.30 3.24 1.21; N 2.80 -1.24 -1.80"}, "moving_most_across_the_top": "the guest", "at_the_end": {"neighbours": {"N": {"count": 3, "shortest_Å": 1.97, "mean_Å": 2.09}, "Ta": {"count": 9, "shortest_Å": 2.65, "mean_Å": 2.98}}, "charge_e": 0.65, "volume_Å³": 16.4, "moment_μB": 0.0}, "jump_Å": 2.46, "neighbours_left_behind": 8, "other_atoms_that_moved_over_1_Å": [], "band": [[0.0, 0.0], [0.0, 0.07], [0.2, 0.26], [0.7, 0.85], [1.0, 0.7], [1.3, 0.7], [1.7, 0.22], [2.2, -0.25], [2.5, -0.5]], "moved_with_spin": false, "rise_in_the_cell's_pressure_from_start_to_top_GPa": -0.69, "estimated_change_at_a_relaxed_volume_eV": {"barrier": -0.03}}}, {"hop": 3, "cell": 2, "between_sites_of": "Ta", "barrier_eV": {"r²SCAN": 0.6, "PBEsol": 0.56, "RPBE": 0.59}, "end_over_start_eV": {"r²SCAN": -0.03, "PBEsol": -0.13, "RPBE": 0.15}, "substitution_energy_eV": {"r²SCAN": 0.75, "PBEsol": 0.68, "RPBE": 0.68}, "binding_to_the_vacancy_eV": {"r²SCAN": -0.32, "PBEsol": -0.31, "RPBE": -0.29}, "activation_over_the_host's_own_atom_eV": {"r²SCAN": 0.21, "PBEsol": 0.29, "RPBE": 0.16}, "barrier_of_the_host's_own_atom_eV": {"r²SCAN": 0.72, "PBEsol": 0.58, "RPBE": 0.71}, "vacancy's_formation_energy_with_no_guest_eV": {"r²SCAN": 1.71, "PBEsol": 1.98, "RPBE": 1.4}, "log10_of_the_hop's_rate_per_s": {"100 °C": {"r²SCAN": 4.7, "PBEsol": 5.3, "RPBE": 4.9, "spread": 0.6}, "400 °C": {"r²SCAN": 8.6, "PBEsol": 8.9, "RPBE": 8.7, "spread": 0.3}}, "in_r²SCAN": {"with_no_vacancy": {"distance_from_the_site_Å": 0.0, "neighbours": {"N": {"count": 3, "shortest_Å": 2.11, "mean_Å": 2.31}, "Ta": {"count": 9, "shortest_Å": 2.66, "mean_Å": 2.91}}, "charge_e": -0.11, "volume_Å³": 18.7, "moment_μB": 0.0}, "at_the_start": {"neighbours": {"N": {"count": 2, "shortest_Å": 2.09, "mean_Å": 2.1}, "Ta": {"count": 9, "shortest_Å": 2.67, "mean_Å": 3.09}}, "charge_e": 0.21, "volume_Å³": 20.6, "moment_μB": 0.0, "atoms_near": "N -0.47 1.82 0.92; N 1.24 -1.08 -1.32; Ta -2.15 -1.57 0.12; Ta -0.30 -1.16 2.44; Ta 1.21 -2.71 0.01; Ta -0.32 2.61 -1.50; Ta -2.71 1.17 0.79; N -1.85 -1.64 -1.92; Ta 2.72 0.41 -1.59; Ta -2.40 0.38 -2.13; N -2.32 2.21 -1.02; Ta 0.20 -0.84 -3.28; N 0.39 0.57 3.45; Ta 1.11 3.05 1.56"}, "at_the_top": {"neighbours": {"N": {"count": 1, "shortest_Å": 2.06, "mean_Å": 2.06}, "Ta": {"count": 9, "shortest_Å": 2.64, "mean_Å": 3.03}}, "charge_e": -0.19, "volume_Å³": 21.8, "moment_μB": 0.0, "atoms_near": "N -0.57 1.93 0.48; Ta -0.27 -1.52 2.14; Ta 2.19 0.11 -1.62; Ta -2.08 -1.80 -0.26; Ta -2.71 0.98 0.34; Ta -0.20 2.28 -1.91; N 1.32 -1.77 -2.04; N 0.45 0.30 3.00; Ta 1.47 -2.71 -0.24; N -2.24 1.95 -1.50; Ta -1.17 1.85 2.56; Ta 1.20 2.96 1.12; Ta -2.31 0.09 -2.54; N -1.77 -1.94 -2.28"}, "moving_most_across_the_top": "the guest", "at_the_end": {"neighbours": {"N": {"count": 3, "shortest_Å": 2.11, "mean_Å": 2.22}, "Ta": {"count": 11, "shortest_Å": 2.64, "mean_Å": 3.15}}, "charge_e": 0.47, "volume_Å³": 18.6, "moment_μB": 0.0}, "jump_Å": 2.18, "neighbours_left_behind": 5, "other_atoms_that_moved_over_1_Å": [], "band": [[0.0, 0.0], [0.1, 0.03], [0.2, 0.26], [0.5, 0.7], [1.0, 0.28], [1.3, 0.6], [1.8, 0.56], [2.2, 0.19]], "moved_with_spin": false, "rise_in_the_cell's_pressure_from_start_to_top_GPa": -0.62, "estimated_change_at_a_relaxed_volume_eV": {"barrier": -0.01}}}, {"hop": 4, "cell": 3, "between_sites_of": "Ta", "barrier_eV": {"r²SCAN": 0.3, "PBEsol": 0.43, "RPBE": 0.28}, "end_over_start_eV": {"r²SCAN": -2.84, "PBEsol": -2.1, "RPBE": -2.76}, "substitution_energy_eV": {"r²SCAN": 1.7, "RPBE": 1.56}, "binding_to_the_vacancy_eV": {"r²SCAN": -0.31, "PBEsol": -0.3, "RPBE": -0.28}, "activation_over_the_host's_own_atom_eV": {"r²SCAN": 0.11, "PBEsol": 0.12, "RPBE": 0.08}, "barrier_of_the_host's_own_atom_eV": {"r²SCAN": 0.5, "PBEsol": 0.61, "RPBE": 0.48}, "vacancy's_formation_energy_with_no_guest_eV": {"PBEsol": 2.78, "RPBE": 2.59}, "log10_of_the_hop's_rate_per_s": {"100 °C": {"r²SCAN": 8.8, "PBEsol": 7.1, "RPBE": 9.1, "spread": 2.0}, "400 °C": {"r²SCAN": 10.9, "PBEsol": 10.0, "RPBE": 11.0, "spread": 1.0}}, "in_r²SCAN": {"with_no_vacancy": {"distance_from_the_site_Å": 0.1, "neighbours": {"N": {"count": 5, "shortest_Å": 2.12, "mean_Å": 2.16}, "Ta": {"count": 9, "shortest_Å": 2.76, "mean_Å": 3.05}}, "charge_e": 1.24, "volume_Å³": 14.0, "moment_μB": 0.0}, "at_the_start": {"neighbours": {"N": {"count": 5, "shortest_Å": 2.1, "mean_Å": 2.16}, "Ta": {"count": 8, "shortest_Å": 2.81, "mean_Å": 3.09}}, "charge_e": 1.45, "volume_Å³": 14.8, "moment_μB": 0.0, "atoms_near": "N -0.67 -1.85 0.73; N -1.67 1.13 0.67; N 1.03 1.88 0.33; N -0.66 -0.78 -1.93; N 2.13 -0.42 -0.35; Ta -2.10 1.08 -1.52; Ta 2.40 0.66 1.35; Ta 1.60 -1.37 -2.02; Ta -2.63 -0.78 1.19; Ta -0.56 3.00 -0.21; Ta -0.68 -2.76 -1.16; Ta 0.03 0.53 -3.42; Ta -1.34 1.96 2.67"}, "at_the_top": {"neighbours": {"N": {"count": 4, "shortest_Å": 2.06, "mean_Å": 2.16}, "Ta": {"count": 10, "shortest_Å": 2.63, "mean_Å": 3.27}}, "charge_e": 1.15, "volume_Å³": 17.2, "moment_μB": 0.0, "atoms_near": "N -1.73 1.11 -0.10; N -0.83 -1.92 0.05; N 0.96 1.96 -0.39; N 1.99 -0.34 -1.08; Ta 2.45 0.77 0.56; Ta -2.75 -0.82 0.48; N -0.82 -0.80 -2.78; Ta -1.50 1.96 1.92; Ta -0.68 3.02 -0.93; Ta 1.39 -1.28 -2.73; Ta -2.24 1.08 -2.23; Ta 0.89 -3.24 0.63; Ta -0.85 -2.72 -1.89; Ta 1.07 1.04 3.25"}, "moving_most_across_the_top": "the guest", "at_the_end": {"neighbours": {"N": {"count": 1, "shortest_Å": 2.09, "mean_Å": 2.09}, "Ta": {"count": 10, "shortest_Å": 2.7, "mean_Å": 2.93}}, "charge_e": -0.45, "volume_Å³": 20.5, "moment_μB": 0.0}, "jump_Å": 2.72, "neighbours_left_behind": 9, "other_atoms_that_moved_over_1_Å": [], "band": [[0.0, 0.0], [0.3, 0.1], [0.7, 0.29], [1.4, -0.25], [1.9, -0.54], [2.5, -2.2], [2.7, -2.71]], "moved_with_spin": false, "rise_in_the_cell's_pressure_from_start_to_top_GPa": 0.25, "estimated_change_at_a_relaxed_volume_eV": {"barrier": 0.01}}}], "run_times": ["r²SCAN relaxations and elastic bands in our DFT code, for a hop into a vacancy, 4 runs (107 atoms): 40 to 65 s each on one H200.", "searches for lower electronic states, and single points in r²SCAN, PBEsol and RPBE, in our DFT code, 10 runs (107 to 108 atoms): 59 to 171 s each on one H200.", "a search for paths on the learned potential PET-MAD-S 1.6, 4 runs (107 atoms): 641 to 1,184 s each on 4 vCPUs (AMD EPYC).", "r²SCAN relaxations and elastic bands in our DFT code, for a hop into a vacancy, 4 runs (107 atoms): 820 to 1,974 s each on 16 vCPUs (AMD EPYC).", "r²SCAN relaxations in our DFT code, of a guest on the host's site, 4 runs (108 atoms): 250 to 384 s each on 8 vCPUs (AMD EPYC).", "searches for lower electronic states, and single points in r²SCAN, PBEsol and RPBE, in our DFT code, 4 runs (108 atoms): 1,763 to 2,200 s each on 16 vCPUs (AMD EPYC).", "r²SCAN relaxation of an element's crystal in our DFT code, 2 runs (1 atoms): 9 to 11 s each on 8 vCPUs (AMD EPYC).", "PBEsol relaxation of an element's crystal in our DFT code, 2 runs (1 atoms): 7 to 8 s each on 8 vCPUs (AMD EPYC).", "RPBE relaxation of an element's crystal in our DFT code, 2 runs (1 atoms): 8 to 9 s each on 8 vCPUs (AMD EPYC).", "searches for lower electronic states, and single points in r²SCAN, PBEsol and RPBE, in our DFT code (108 atoms): 56 s on one H100."]}